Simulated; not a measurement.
{"formula": "Y4SbAsSe2", "space_group": "P2/m", "property": "orbital make-up of the electronic states", "method": {"name": "r²SCAN+rVV10, with Löwdin's projections of the states", "program": "our DFT code", "known_error": "In our tests on 61 crystals, our DFT code and VASP agreed within 0.05 eV on a centre and 1 point on a share nine times in ten, but another choice of orbitals often changes a share by 10 to 60% of itself, and typically moves a centre by 0.1 eV, or by 0.3 for an early metal's d and 0.7 for a metal's p."}, "notes": ["Our DFT code projects the states on free atoms' orbitals, made orthogonal by Löwdin's method, and our own script averages over energy, so counts and shares are approximate.", "A shell's centre is the mean energy of the middle 80% of its filled states, over all its element's atoms, and its marks are the means around their 10% and 90% points. Its count includes its share of the bonds, so a formally empty shell has one too.", "Energies are from the Fermi level, and states are counted down to −17 eV. A shell may have gaps between its marks, so its centre is a mean and needn't be a level. Weight in a distant band can pull a mark far out, and the centre too.", "Densities of states are of both spins, and are converged to about 5%, except beside narrow peaks and in dips. Those at the Fermi level are averaged over about 0.1 eV, so beside a steep edge they take in its tail.", "The rest of the states lies in shells that aren't named, such as most elements' outer s, or in no orbital, as between the atoms. Most metals' empty p shells aren't projected on, so their neighbours' counts and shares take in part of that weight.", "The d shell of Y is wide enough to take in part of the neighbours' states, so its weight in the filled states and at the Fermi level can be too high.", "These states are calculated without spin–orbit coupling, which would split Sb 5p and Se 4p."], "values": {"filled_shells": {"Y 4d": {"electrons_per_atom": 2.1, "centre_eV": null, "lower_mark_eV": null, "upper_mark_eV": -0.4}, "Sb 5s": {"electrons_per_atom": 1.5, "centre_eV": -10.03, "lower_mark_eV": -10.2, "upper_mark_eV": -9.1}, "Sb 5p": {"electrons_per_atom": 3.9, "centre_eV": -3.01, "lower_mark_eV": -4.6, "upper_mark_eV": -2.1}, "As 4s": {"electrons_per_atom": 1.5, "centre_eV": -11.45, "lower_mark_eV": -11.6, "upper_mark_eV": -11.0}, "As 4p": {"electrons_per_atom": 4.0, "centre_eV": -3.32, "lower_mark_eV": -4.6, "upper_mark_eV": -2.4}, "Se 4p": {"electrons_per_atom": 4.7, "centre_eV": -4.96, "lower_mark_eV": -5.9, "upper_mark_eV": -3.5}}, "states_at_the_fermi_level_per_eV_per_atom": 0.36, "mean_states_per_eV_per_atom_in_ranges_from_the_fermi_level": {"−1.5 to 0 eV": 0.17, "−0.3 to 0 eV": 0.34, "0 to 0.3 eV": 0.34, "0 to 1.5 eV": 0.55}, "shares_at_the_fermi_level_percent": {"Y 4d": 82, "Se 4p": 5, "Sb 5p": 4, "As 4p": 3, "the rest": 6}, "states_at_the_fermi_level_per_eV_per_atom_of_its_element": {"Y 4d": 0.59, "Sb 5s": 0.003, "Sb 5p": 0.11, "As 4s": 0.004, "As 4p": 0.073, "Se 4p": 0.07}}, "structure": {"cell": {"a": 7.165, "b": 4.155, "c": 7.23, "beta": 109.51}, "sites": [["Y", "2m", 0.2442, 0, 0.7369], ["Y", "2n", 0.253, 0.5, 0.2631], ["Sb", "1a", 0, 0, 0], ["As", "1f", 0, 0.5, 0.5], ["Se", "1e", 0.5, 0.5, 0], ["Se", "1g", 0.5, 0, 0.5]], "relaxed_in": "r²SCAN+rVV10", "starting_structure": "a calculated one from the Alexandria database"}, "ground_state": {"method": "r²SCAN+rVV10", "program": "our DFT code", "energy_above_hull_meV_per_atom": 22, "magnetic_order": "none"}, "notes_on_the_results": {"notes": ["Part of Y 4d lies far down, among the s bands, which pull its lower mark down to −9.5 eV, and can pull its centre too, which comes out at −3.60 eV, so neither is given as a value.", "Within 1.5 eV of the Fermi level the density of states, per eV and atom and averaged over about 0.1 eV, is highest (0.86) at the upper end of that range. Within 1.5 eV of the Fermi level it is lowest (0.026) at −1.45 eV."]}, "run_times": {"this_property": ["Our DFT code, r²SCAN+rVV10 single point with density of states (8 atoms, 270 k-points, 1,600-point k-mesh for the density of states): 37 s on 16 vCPUs (AMD EPYC)."]}}